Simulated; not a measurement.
{"formula": "SrAu6Ga2", "space_group": "C2/m", "property": "orbital make-up of the electronic states", "method": {"name": "r²SCAN, with Löwdin's projections of the states", "program": "our DFT code", "known_error": "In our tests on 61 crystals, our DFT code and VASP agreed within 0.05 eV on a centre and 1 point on a share nine times in ten, but another choice of orbitals often changes a share by 10 to 60% of itself, and typically moves a centre by 0.1 eV, or by 0.3 for an early metal's d and 0.7 for a metal's p."}, "notes": ["Our DFT code projects the states on free atoms' orbitals, made orthogonal by Löwdin's method, and our own script averages over energy, so counts and shares are approximate.", "A shell's centre is the mean energy of the middle 80% of its filled states, over all its element's atoms, and its marks are the means around their 10% and 90% points. Its count includes its share of the bonds, so a formally empty shell has one too.", "Energies are from the Fermi level, and states are counted down to −12 eV, or −17 for Ga 4s and Ga 4p. A shell may have gaps between its marks, so its centre is a mean and needn't be a level. Weight in a distant band can pull a mark far out, and the centre too.", "Densities of states are of both spins, and are converged to about 5%, except beside narrow peaks and in dips. Those at the Fermi level are averaged over about 0.1 eV, so beside a steep edge they take in its tail.", "The rest of the states lies in shells that aren't named, such as most elements' outer s, or in no orbital, as between the atoms. Most metals' empty p shells aren't projected on, so their neighbours' counts and shares take in part of that weight.", "The empty d shell of Sr is projected on for the shares, and not for the counts.", "The d shell of Sr is wide enough to take in part of the neighbours' states, so its weight at the Fermi level can be too high.", "These states are calculated without spin–orbit coupling, which would split Au 5d."], "structure": {"cell": {"a": 9.908, "b": 6.983, "c": 5.416, "beta": 95.32}, "sites": [["Sr", "2a", 0, 0, 0], ["Au", "4h", 0, 0.2865, 0.5], ["Au", "8j", 0.2416, 0.2911, 0.2534], ["Ga", "4i", 0.3851, 0, 0.1119]], "relaxed_in": "r²SCAN", "starting_structure": "a calculated one from the Alexandria database"}, "values": {"filled_shells": {"Au 5d": {"electrons_per_atom": 9.7, "centre_eV": -4.59, "lower_mark_eV": -6.2, "upper_mark_eV": -2.9}, "Ga 4s": {"electrons_per_atom": 1.4, "centre_eV": -6.63, "lower_mark_eV": -9.4, "upper_mark_eV": -1.2}, "Ga 4p": {"electrons_per_atom": 2.4, "centre_eV": -3.97, "lower_mark_eV": -7.3, "upper_mark_eV": -0.6}}, "states_at_the_fermi_level_per_eV_per_atom": 0.3, "mean_states_per_eV_per_atom_in_ranges_from_the_fermi_level": {"−1.5 to 0 eV": 0.29, "−0.3 to 0 eV": 0.31, "0 to 0.3 eV": 0.34, "0 to 1.5 eV": 0.35}, "shares_at_the_fermi_level_percent": {"Ga 4p": 28, "Au 5d": 17, "Sr 4d": 10, "Ga 4s": 9, "the rest": 37}, "states_at_the_fermi_level_per_eV_per_atom_of_its_element": {"Sr 4d": 0.26, "Au 5d": 0.077, "Ga 4s": 0.12, "Ga 4p": 0.38}}, "ground_state": {"method": "r²SCAN", "program": "our DFT code", "energy_above_hull_meV_per_atom": 63, "magnetic_order": "none"}, "notes_on_the_results": {"notes": ["Within 1.5 eV of the Fermi level the density of states, per eV and atom and averaged over about 0.1 eV, is highest (0.40) at +0.35 eV. Within 1.5 eV of the Fermi level it is lowest (0.24) at −1.10 eV."]}, "run_times": {"this_property": ["Our DFT code, r²SCAN single point with density of states, 2 runs (9 atoms, 252 k-points, 12×12×12 k-mesh for the density of states): 42 to 44 s each on 16 vCPUs (AMD EPYC).", "Of these, the runs added for the analysis of the shells (methods run: r²SCAN) used 12 vCPU-minutes.", "Of these, the runs added for the analysis of the Fermi level (methods run: r²SCAN) used 11 vCPU-minutes.", "A calculation may also rest on runs that weren't added for it."]}}